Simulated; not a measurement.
{"formula": "AgCd2GaS4", "space_group": "Pmn2_1", "property": "point defect", "of": {"defect": "Si on Ga's site"}, "method": {"name": "r²SCAN supercell at one k-point, searched from several starting structures in PBEsol, corrected for its size, and set against HSE06's band edges", "program": "VASP 6.6.1, with our DFT code for the band edges and the permittivity, and pydefect 0.10.1 for the correction", "known_error": "Twenty donors' levels were 0.15 eV from measured ones on average, but the seven deeper than 0.1 eV were 0.4 off and the worst 1.4; formation energies were 0.5 eV off for Schottky and Frenkel pairs, nearly all in halides, and a like calculation of neutral oxygen vacancies was 0.8 eV off."}, "notes": ["Charges from +1 to −1 were calculated, in a supercell of 48 atoms whose images lie 9.6 Å apart. There, at one mean-value k-point, away from Γ, VASP relaxed seven defect structures with PBEsol, and then, with r²SCAN, the best at each charge that the defect held. A relaxation stops, often at its first step in the second functional, once it is predicted to gain under 4 meV more in the first or 8 meV in the second, and that gain is counted. One that runs out of steps may have up to 50 meV left. The size correction (after Kumagai and Oba) uses a static permittivity of 8.8 to 9.2 by axis.", "A DX centre isn't ruled out, since the search has missed that deep state of charge −1 in other such donors. Only the nearest neighbours are listed, so longer bonds may be left out.", "The remaining notes are on the crystal's structure and ground state.", "r²SCAN puts Cu's and Ag's filled d levels too high, so such a compound's gap is typically 0.6 to 1.1 eV too narrow, and can close."], "caution": "Some of these results are doubtful; see the notes after them.", "structure": {"cell": {"a": 8.178, "b": 6.926, "c": 6.631}, "sites": [["Ag", "2a", 0, 0.1596, 0], ["Cd", "4b", 0.2472, 0.3239, 0.496], ["Ga", "2a", 0, 0.8228, 0.4998], ["S", "2a", 0, 0.1338, 0.6146], ["S", "2a", 0, 0.8201, 0.1557], ["S", "4b", 0.2324, 0.6749, 0.6125]], "relaxed_in": "r²SCAN", "starting_structure": "a measured one from the Crystallography Open Database"}, "values": {"host_band_gap_eV": 2.22, "stable_charges": [1, 0], "further_charges_may_be_stable": true, "transition_levels": [{"charges": "+1/0", "above_valence_band_eV": 2.19, "below_conduction_band_eV": 0.03, "kind": "shallow donor"}], "formation_energy_with_fermi_level_at_valence_band_top_eV": {"+1": -0.99, "0": 1.2}, "formation_energy_with_fermi_level_in_mid_gap_eV": 0.12, "growth_for_these_energies": {"favours_the_defect": "most", "chemical_potentials_from_elements_at_0_K_eV": {"Si": -0.89, "Ga": -0.99}, "in_equilibrium_with": ["elemental Ag", "solid AgGaS₂ from the Materials Project", "solid Cd₄SiS₆ from the Materials Project"]}}, "ground_state": {"method": "r²SCAN", "program": "our DFT code", "energy_above_hull_meV_per_atom": 0, "magnetic_order": "none"}, "notes_on_the_results": {"notes": ["Aligned by the mean electrostatic potential, HSE06's valence-band top lies 0.45 eV below r²SCAN's, and its conduction-band bottom 0.21 eV above r²SCAN's, whose gap is 1.57 eV with the supercell's settings. Unless it is said below, a deep level stays put while those edges move, so its depth changes by that edge's shift.", "The level (+1/0) is shallow: no deeper state of its electron was found by a search that began in PBEsol, and a hydrogen-like model with a calculated band mass of 0.18 free-electron masses binds it by roughly 0.03 eV.", "At a charge of +1, it has 4 S at 2.14 Å, where Ga had 4 S at 2.28 Å.", "With the Fermi level at the valence-band top, the formation energy is 4.86 eV at a charge of −1. By these runs that charge is never stable, and in a larger cell the defect may not keep it.", "With the Fermi level less than 0.99 eV above the valence-band top its energy is below zero, so it would form until it had pushed the Fermi level back."]}, "run_times": {"this_property": ["Our DFT code, r²SCAN single point (16 atoms, 36 k-points): 11 s on 4 vCPUs (AMD EPYC).", "Our DFT code, HSE06 single point (16 atoms, 36 k-points): 1.9 min on 16 vCPUs (AMD EPYC).", "Our DFT code, r²SCAN single point with band energies (16 atoms, 54 k-points, bands at 4 k-points): 26 s on 4 vCPUs (AMD EPYC).", "Our DFT code, r²SCAN DFPT Γ-point phonons, permittivity and Born charges with their ground state (16 atoms, 48 k-points, 180-point k-mesh for the density and further k-points of its own for the field's response): 3.2 min on 16 vCPUs (AMD EPYC).", "pydefect, finite-size charge corrections, 7 runs: 2 to 3 s each on 4 vCPUs (AMD EPYC), summing to 19 s.", "Its runs, timed or not, include those on the perfect crystal, and any on an element, but not those behind its hull of competing phases."]}}